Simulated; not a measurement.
{"formula": "Tl2TiI5Br", "space_group": "I4mm", "property": "orbital make-up of the electronic states", "method": {"name": "r²SCAN+rVV10, with Löwdin's projections of the states", "program": "our DFT code", "known_error": "In our tests on 61 crystals, our DFT code and VASP agreed within 0.05 eV on a centre and 1 point on a share nine times in ten, but another choice of orbitals often changes a share by 10 to 60% of itself, and typically moves a centre by 0.1 eV, or by 0.3 for an early metal's d and 0.7 for a metal's p."}, "notes": ["Our DFT code projects the states on free atoms' orbitals, made orthogonal by Löwdin's method, and our own script averages over energy, so counts and shares are approximate.", "A shell's centre is the mean energy of the middle 80% of its filled states, over all its element's atoms, and its marks are the means around their 10% and 90% points. Its count includes its share of the bonds, so a formally empty shell has one too.", "Energies are from the valence-band top, and states are counted down to −17 eV. A shell may have gaps between its marks, so its centre is a mean and needn't be a level. Weight in a distant band can pull a mark far out, and the centre too.", "The shares of the highest filled and the lowest empty state are means over any states that are degenerate with them. Those within 0.3 eV can differ, since a flatter band nearby can outweigh that state.", "The rest of the states lies in shells that aren't named, such as most elements' outer s, or in no orbital, as between the atoms. Most metals' empty p shells aren't projected on, so their neighbours' counts and shares take in part of that weight.", "These states are calculated without spin–orbit coupling, which would split Br 4p, I 5p and Tl 6p.", "The remaining notes are on the crystal's structure and ground state.", "With spin–orbit coupling a gap in r²SCAN+rVV10 is usually too narrow, so it needn't be nearer the real one than the gap without."], "caution": "The crystal's structure or ground state is in some doubt; see the notes after the results.", "values": {"filled_shells": {"Tl 6s": {"electrons_per_atom": 2.0, "centre_eV": -4.69, "lower_mark_eV": -5.2, "upper_mark_eV": -2.0}, "Tl 6p": {"electrons_per_atom": 0.8, "centre_eV": null, "lower_mark_eV": null, "upper_mark_eV": -1.1}, "Ti 3d": {"electrons_per_atom": 2.6, "centre_eV": -2.7, "lower_mark_eV": null, "upper_mark_eV": -1.5}, "I 5p": {"electrons_per_atom": 5.2, "centre_eV": -1.92, "lower_mark_eV": -3.7, "upper_mark_eV": -0.6}, "Br 4p": {"electrons_per_atom": 5.3, "centre_eV": -2.64, "lower_mark_eV": -3.9, "upper_mark_eV": -1.0}}, "shares_within_0.3_eV_of_the_valence_band_top_percent": {"I 5p": 93, "Br 4p": 3, "Tl 6p": 1, "Ti 3d": 1, "the rest": 1}, "shares_within_0.3_eV_of_the_conduction_band_bottom_percent": {"Ti 3d": 83, "I 5p": 9, "Tl 6p": 4, "Br 4p": 2, "the rest": 1}, "shares_of_the_highest_filled_state_percent": {"I 5p": 96, "Br 4p": 2}, "shares_of_the_lowest_empty_state_percent": {"Ti 3d": 89, "Tl 6p": 6, "I 5p": 4, "the rest": 2}}, "structure": {"cell": {"a": 7.966, "c": 10.319}, "sites": [["Tl", "4b", 0, 0.5, 0], ["Ti", "2a", 0, 0, 0.2726], ["I", "2a", 0, 0, 1.0113], ["I", "8c", 0.2448, 0.2448, 0.2658], ["Br", "2a", 0, 0, 0.5098]], "relaxed_in": "r²SCAN+rVV10", "starting_structure": "a calculated one from the Alexandria database"}, "ground_state": {"method": "r²SCAN+rVV10", "program": "our DFT code", "energy_above_hull_meV_per_atom": 33, "magnetic_order": "none"}, "notes_on_the_results": {"notes": ["Part of Tl 6p lies far down, among the s bands, which pull its lower mark down to −12.4 eV, and can pull its centre too, which comes out at −4.03 eV, so neither is given as a value.", "Part of Ti 3d lies far down, among the s bands, which pull its lower mark down to −5.8 eV, so that isn't given as a value.", "The remaining notes are on the crystal's structure and ground state.", "The crystal's relaxation moved far from the starting structure.", "The crystal's strongest bonds, judged by their lengths, formed layers before its relaxation, and now form a three-dimensional network.", "At its size, the gap in r²SCAN+rVV10 is typically 20 to 40% too narrow, by our tests, and can be under half the real one."]}, "run_times": {"this_property": ["Our DFT code, r²SCAN+rVV10 single point with density of states (9 atoms, 5×5×5 k-mesh, 10×10×10 k-mesh for the density of states): 57 s on 16 vCPUs (Intel Xeon)."]}}